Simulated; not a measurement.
{"formula": "AgNiF6", "space_group": "P2_1/c", "property": "Bader charges", "method": {"name": "r²SCAN+U (U = 2.4 eV on Ni), with Bader's analysis of the density", "program": "our DFT code", "known_error": "In our tests on over 100 crystals, our DFT code's and VASP's mean charges of an element differed by 0.01 e in the median, and by about 0.3 e at most, in perchlorates, where our DFT code's match a calculation with all the electrons."}, "notes": ["Sites are numbered by element in the order of the structure's list, and are given only where an element's atoms differ by 0.05 e or more.", "A Bader charge is not an oxidation state: in a salt it's usually smaller, and in an alloy it also counts how the atoms share the space.", "Our own script averages the atoms' charges, and gives any maximum of the density on a bond between two like atoms of a non-metal or metalloid to those atoms.", "The remaining notes are on the crystal's structure and ground state.", "r²SCAN+U can choose the wrong magnetic order, or give one to a crystal that really has none."], "caution": "The crystal's structure or ground state is in some doubt; see the notes after the results.", "values": {"mean_charges_e": {"Ag": 1.65, "Ni": 1.77, "F": -0.57}, "charges_of_unlike_sites_e": {"F1": -0.55, "F2": -0.56, "F3": -0.61}, "mean_basin_volumes_Å3": {"Ag": 12.3, "Ni": 7.0, "F": 13.2}}, "structure": {"cell": {"a": 4.963, "b": 5.297, "c": 9.157, "beta": 124.58}, "sites": [["Ag", "2a", 0, 0, 0], ["Ni", "2d", 0.5, 0, 0.5], ["F", "4e", 0.1233, 0.1669, 0.433], ["F", "4e", 0.2788, 0.7, 0.436], ["F", "4e", 0.3862, 0.0362, 0.2601]], "relaxed_in": "r²SCAN+U (U = 2.4 eV on Ni)", "starting_structure": "a calculated one from the Alexandria database"}, "ground_state": {"method": "r²SCAN+U", "program": "our DFT code", "energy_above_hull_meV_per_atom": 34, "magnetic_order": "antiferromagnetic"}, "notes_on_the_results": {"notes": ["The remaining notes are on the crystal's structure and ground state.", "Another structure of this formula, one built by analogy with a form of AgPdF₆, in space group P-1, lies 8 meV per atom below the crystal.", "Against the structure on which the magnetic orders were first compared, the lowest one's relaxation strains the crystal by up to 2.4% and shifts atoms by up to 0.08 Å.", "The crystal has moments on Ag, which has no U, and in our tests on such compounds the gap in r²SCAN+U was typically a third of HSE06's."]}, "run_times": {"this_property": ["Our DFT code, r²SCAN+U single point with Bader charges (16 atoms, 200 k-points, spin-polarised): 62 s on 16 vCPUs (AMD EPYC)."]}}